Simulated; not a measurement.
{"material": "amorphous SiO₂/largely crystalline HfO₂ with an oxide layer of 75% Dy and 25% La", "family": "dipole layers between amorphous silica and largely crystalline hafnia", "design": {"dopant": "La", "codopant": "Dy", "share": 75}, "added_cations_1e14_per_cm2": {"Dy": 5.44, "La": 1.81}, "method": "Learned potentials made this structure. NEP89 quenched the two films, and PET-MAD relaxed them, and then, with every mass set to 25 u, melted the middle of the stack at 5000 K, held it at 3200 K for 4.5 ps, cooled it to 1400 K in 9 ps and then to 100 K, and relaxed it. r²SCAN in our DFT code at 500 eV (PAW, Γ point, dipole correction) then relaxed it for up to 12 steps, towards 0.12 eV/Å. Atoms tagged 0 stayed where the potentials put them, and those tagged 2 moved as one body. The undoped stacks' and crystalline oxides' values were calculated beforehand in our DFT code, with the same PAW files. A threshold shift is the vacuum step of a blank, which is the same stack with a layer of HfO₂, less this stack's. The learned potential is poor for open 4f shells, so it melted Y in place of Dy, and only the DFT relaxation tells the two apart. There Dy is trivalent, with its 4f electrons held in the core, so their levels are left out of the gap.", "check_against_measurements": {"summary": "This method missed its check against measured shifts twice. At first, against the stack with no layer, only three of La, Al, Y, Mg and Sc had the right sign, where four were asked. The blank was brought in after that, and Ti, Ta, Sr and three lanthanides were tried, the last with Y standing in for them in the melt. Differences between layers were then 0.32 V off (root mean square), where 0.25 was allowed and predicting no change gives 0.44. Against the blank, ten of the 11 shifts were too negative, and two of the three measured as positive weren't reproduced. The most negative shift was about twice the largest reported for it, and for the four new elements with negative measured shifts, differences were no better than predicting none. So the check supports a large change's direction, and not its size. Most measured doses are unknown, and two values are inferred from abstracts. The other elements, and the gap, thickness and energy, are unchecked.", "properties": {"threshold shift": {"bar": "missed, with differences between layers 0.32 V off, where 0.25 was allowed and predicting no change gives 0.44, and two of three measured positive shifts not reproduced", "least_change_taken_as_resolved": "0.75 V"}}}, "limits": "There is no silicon channel, gate metal or fixed charge, and the layer was put at the interface by hand. The potentials have no explicit long-range electrostatics. PET-MAD's energies favour large dipoles more than r²SCAN's do, so it probably exaggerates differences between layers. The slab's free faces can set its gap. The melt's height is fixed by an assumed volume for each oxide, which the added thickness mostly repeats.", "caution": "Some of these results are doubtful; see the notes after them.", "zero_of_the_shifts": "The blank only adds HfO₂ to HfO₂, which should shift nothing, yet its vacuum step lies 0.26 ± 0.05 V from that of the stack with no layer, for an unknown cause. So the zero of these shifts is unsure by about that much, and those from the blank were mostly more negative than the measured ones.", "cells": 128, "threshold_shift_V": {"mean": -0.403, "standard_error": 0.076}, "added_thickness_angstrom": {"mean": 2.624, "standard_error": 0.022}, "slab_gap_r2SCAN_plus_HSE06_opening_eV": {"mean": 5.001, "standard_error": 0.043}, "energy_per_cation_from_crystalline_oxide_eV": {"mean": -0.207, "standard_error": 0.029}, "single_cells_shifts_V": [-0.15, -0.41, -0.94, -1.79, -0.54, 0.16, -0.7, 0.47, 1.42, -1.58, -0.24, -1.04, 0.32, -1.45, -0.2, -0.74, -1.04, 1.25, 0.69, 0.71, -1.53, -0.69, -0.62, -1.68, -0.55, -0.5, -0.65, -0.8, -0.62, -0.3, 0.16, -1.42, -1.17, -0.35, 0.32, -0.75, -0.71, -0.65, 0.05, -1.04, 0.06, -2.13, -0.9, -1.12, 0.49, 0.8, -0.49, -0.18, -0.69, 0.57, 1.31, 0.14, -1.34, -0.22, 1.81, -0.47, -1.07, -0.5, -1.23, -0.38, 0.45, -0.45, -0.91, 0.49, -2.53, -2.42, -0.79, -1.31, -0.97, 0.47, -0.89, -0.05, 0.67, 0.31, -0.99, 0.13, -0.12, 0.03, -1.25, -0.45, -0.89, 0.56, -1.62, 0.86, 0.7, 0.38, 0.1, 0.31, -1.03, -0.94, 0.64, -0.34, 0.86, 0.04, -1.22, -0.48, -1.35, -0.02, 0.4, -2.41, -1.44, -2.06, 0.74, -1.32, 1.26, -0.98, -0.36, -0.29, -1.39, -2.04, -0.22, -1.35, -0.4, 0.11, -0.7, 0.06, -0.1, -1.08, -0.21, 0.9, 0.96, -0.26, 0.16, 0.49, -0.12, -1.05, -0.06, 0.07], "report": "Means over 128 cells, each ± its standard error. Of its oxygens, 46% also bind Si and 57% Hf. Its depths have a standard deviation of 2.0 Å.\nLa: effective coordination number 5.2, with La–O bonds of 2.42 Å. Of its oxygens, 47% also bind Si and 52% Hf. Its depths have a standard deviation of 1.9 Å.\nAgainst the stack with no layer, Si–O–Si bridges change by −2.6 ± 0.2 a cell, and oxygens on just one Si by +5.3 ± 0.4. Against the blank, whose HfO₂ itself opens about two bridges, they change by −0.5 ± 0.2 and +1.2 ± 0.4.\nThickness added to the stack with no layer: +2.62 ± 0.02 Å. The melt was held 2.78 Å taller, by an assumed 38.3 Å³ for each added cation with its oxygen, so this thickness mostly repeats an input.\nGap of the whole slab: 5.00 ± 0.04 eV, against 5.09 in the blank. It is r²SCAN's mean of 3.96 eV, plus the 1.04 eV that HSE06 adds in 4 of the cells.\nIn r²SCAN the highest filled state lies 95% on O, with 30% in the two unmelted outer layers. In r²SCAN the lowest empty state lies 46% on O, 38% on Hf, 6% on La, with 56% in the two unmelted outer layers. A state's shares are as our DFT code divides it among the atoms, and another division would give other shares.\nEnergy to take in a cation from Dy₂O₃ (space group 206, relaxed in r²SCAN in VASP) and La₂O₃ (space group 164, relaxed in r²SCAN in VASP): −0.21 ± 0.03 eV. It includes what the fast quench leaves in the glass.\nThe learned potential is poor for open 4f shells, so it melted Y in place of Dy, and only the DFT relaxation tells the two apart. There Dy is trivalent, with its 4f electrons held in the core, so their levels are left out of the gap.\nr²SCAN's root mean square force on the melted atoms was 0.19 eV/Å before it relaxed them. The largest force left in a cell has a median of 0.10 eV/Å, and is at most 3.16.", "notes_on_the_results": {"known_limit": "Where our DFT code holds a lanthanide's 4f shell in the core, it uses pslibrary's PAW files with an added f projector. That projector was set by agreement with VASP, so a repeat in VASP isn't wholly independent. "}, "run_times": ["melt and quench of 2 cells with the learned potential PET-MAD, 64 runs (164 atoms): 2,496 to 7,906 s each on 4 vCPUs (AMD EPYC, Intel Xeon).", "r²SCAN relaxation in our DFT code, 128 runs (164 atoms): 144 to 1,318 s each on 16 vCPUs (AMD EPYC, Intel Xeon).", "HSE06 single point in our DFT code, 4 runs (164 atoms): 440 to 667 s each on 16 vCPUs (AMD EPYC)."]}